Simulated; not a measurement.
{"formula": "RbFeTe2", "space_group": "C2/c", "property": "magnetocrystalline anisotropy and orbital moments", "method": {"name": "r²SCAN with spin–orbit coupling, in the projected form, by second variation", "program": "dft", "known_error": "On insulators with first-row d³ or high-spin d⁵ ions in our tests, it missed the measured anisotropy by up to 0.35 meV per magnetic atom. On eight of those in the DFT code, second variation missed by up to 0.13 meV, which was half of that crystal's measured value, and gave the wrong sign for one with a tiny anisotropy. r²SCAN has no unique form for spins that can tilt. On 60 random magnets with small cells, in the DFT code but with older PAW data and coarser k-meshes, the spin–orbit part in its multicollinear form, which we trust less, differed from the projected form's by a median of 21%, and had the other sign for 6. In the projected form, second variation came within 10% of self-consistent runs for 56 of the 58 of those that had both."}, "notes": ["The anisotropy is for 0 K, and includes the dipolar energy. We haven't tested the orbital moments against measurements.", "The remaining notes are on the crystal's structure and ground state.", "r²SCAN's large moments can open a gap in a chalcogenide or pnictide of Fe, Co or Ni that is really a metal, as FeSe is, though a real gap may also be over twice as wide.", "r²SCAN+rVV10 can choose the wrong magnetic order, or give one to a crystal that really has none."], "structure": {"cell": {"a": 7.811, "b": 12.753, "c": 6.098, "beta": 113.54}, "sites": [["Rb", "4e", 0, 0.1352, 0.25], ["Fe", "4e", 0, 0.5028, 0.25], ["Te", "8f", 0.2002, 0.3846, 0.1061]], "relaxed_in": "r²SCAN+rVV10", "starting_structure": "a guess, made by putting other elements into another crystal's structure, and relaxing or resizing it with learned potentials"}, "values": {"anisotropy_constant_MJ_per_m3": 0.24, "anisotropy_energy_meV_per_magnetic_atom": 0.21, "easy_axis": "[201]", "hard_axis": "[0.01 0 1]", "direction_is_clear_of_the_known_error": false, "orbital_moments_μB": {"spins along [201]": {"Fe": 0.126}, "spins along b": {"Fe": 0.127}}}, "ground_state": {"method": "r²SCAN+rVV10", "program": "dft", "energy_above_hull_meV_per_atom": 0, "magnetic_order": "antiferromagnetic"}, "notes_on_the_results": {"notes": ["In the calculated order, spins are opposed in all of the Fe–Fe pairs at 3.05 Å. The real crystal's pattern can be another.", "Spin–orbit coupling is added to the collinear state by second variation. In r²SCAN the spin moments within atomic spheres are Fe ±3.33 μB. Without spin–orbit coupling, and on a rough k-mesh, the gap is about 0.9 eV.", "The easiest direction comes out as [201]. Spins along b cost 0.211 meV per magnetic atom more, and along [0.01 0 1], the hardest, 1.476. The barrier between the first two is K = 0.243 MJ/m³, to within about 0.002 from the k-points and their smearing. In our tests on insulators semilocal functionals have missed by as much as this K, so which direction is easiest is in some doubt.", "In meV per magnetic atom, the energy along b less that along [201] is made of +0.211 from spin–orbit coupling in second variation and +0.000 from the dipolar fields between the atoms (without a sample's shape). Half the change in each element's spin–orbit energy is Rb −0.005, Fe −0.019, Te +0.240. That splits what two elements cause together equally between them, and would add up to the first part if second order were exact.", "Orbital moments are means over a site's atoms, projected on orthogonalised (Löwdin) atomic orbitals, in second variation, and positive where parallel to the atom's spin.", "The dipolar part is summed over the spin density of the run without spin–orbit coupling. It leaves out each atom's field on itself, taking an atom to be all the points that lie nearest to it.", "In its projected form, r²SCAN sees the spin density only along the direction that is being tested, so a tilt of the spins away from that direction has no exchange field.", "The finest k-mesh has 2,025 points, with a smearing of 0.05 eV. The directions are compared by their free energies at that smearing. The PAW data and the cutoff, of 561 eV, are the defaults of the DFT code."]}, "run_times": {"this_property": ["r²SCAN single point (8 atoms, 75 k-points, spin-polarised): 44 s on 4 vCPUs (Intel Xeon).", "NumPy and SciPy, dipolar sum over the spin density: 8 s on 4 vCPUs (Intel Xeon).", "r²SCAN single point with force-theorem magnetic anisotropy, continued from the converged state, 2 runs (8 atoms, 75 k-points, spin-polarised): 4.6 min (600-point k-mesh for the non-self-consistent bands) and 11 min (2,025-point k-mesh for the non-self-consistent bands) on 4 vCPUs (Intel Xeon).", "Together these used 67 vCPU-minutes."]}}